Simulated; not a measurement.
{"formula": "Ca5CoO6", "space_group": "C2/m", "property": "lattice thermal conductivity", "of": {"temperature_K": 600}, "method": {"name": "the phonons' Boltzmann equation with three-phonon, four-phonon and isotope scattering but none by spins, and wave-like tunnelling between branches, on forces from r²SCAN+U", "program": "The DFT code, phono3py 4.13 and FourPhonon 1.3, with our own scripts for the force constants", "known_error": "In our tests near 300 K, some in PBEsol, crystals that were too anharmonic for this method or had imaginary modes came out at 0.3 to 4 times the measured value."}, "notes": ["The crystal is taken as perfectly ordered, and any mixing of its elements on one kind of site, as in a solid solution, would usually lower the conductivity, and greatly if their masses differ widely.", "The forces are those of the ferromagnetic state that was calculated, at 0 K. Heat that the spins carry is left out, and so is their scattering of phonons. That scattering would lower the lattice's part, above all where the spins are disordered. In our test at 300 K, MnF₂, MnO and MnTe, and NiO and Fe₂O₃ with a U, came out at 0.7 to 1.4 times their measured conductivities, but Cr₂O₃ at 3.4 times.", "An element's sites are numbered in the order in which the structure lists them.", "Wavevectors q are in the reciprocal axes of the conventional cell. After ≡ comes the shortest equivalent one.", "The remaining notes are on the crystal's structure and ground state.", "In our tests on oxides, the gap in r²SCAN with a U missed measured ones by 0.5 eV on average, and was about as often too wide as too narrow.", "r²SCAN+U can choose the wrong magnetic order, or give one to a crystal that really has none."], "caution": "Some of these results are doubtful; see the notes after them.", "structure": {"cell": {"a": 5.76, "b": 10.001, "c": 5.757, "beta": 109.44}, "sites": [["Ca", "2a", 0, 0, 0], ["Ca", "4g", 0, 0.3361, 0], ["Ca", "4h", 0, 0.1675, 0.5], ["Co", "2d", 0, 0.5, 0.5], ["O", "4i", 0.2593, 0, 0.7417], ["O", "8j", 0.2434, 0.3385, 0.7457]], "relaxed_in": "r²SCAN+U (U = 2.3 eV on Co)", "starting_structure": "a calculated one from the Alexandria database"}, "values": {"conductivity_W_per_m_K": null}, "ground_state": {"method": "r²SCAN+U", "program": "dft", "energy_above_hull_meV_per_atom": 39, "magnetic_order": "ferromagnetic", "kind_of_order_is_decided_in_this_method": false}, "notes_on_the_results": {"notes": ["The conductivity isn't settled, since at 600 K the calculated widths of its phonons are on average 10.9% of their frequencies, and we trust this perturbation theory only up to 8%. Without four-phonon scattering, whose calculated rates are unsure once they are so high, the mean width would be 5.8%. The fitted force constants give no imaginary phonon.", "The solution itself came to 2.15 W/(m K), as a mean over directions. That and the figures below may be far off, and count as no values. In our tests, crystals that were too anharmonic mostly came out at 0.4 to 0.9 times their measured conductivities, but CuI at 4 times. The force constants were fitted to the forces in 118 randomly displaced supercells, with Born charges found by perturbation theory with PBEsol+U, on the crystal as relaxed in that, with a U of 3.32 eV on Co.", "By direction, the solution came to 2.12 W/(m K) along a, 2.20 along b and 2.15 along c.", "The heat capacity is 3.04 MJ/(m³ K). In displacements as large as classical thermal motion's, the cubic forces are 20% of the harmonic ones. The strongest bonds set that figure, which says little of a loosely held atom. Over all the modes, most of which carry little heat, the phonons' widths are on average 10.9% of their frequencies, and would be 5.8% without four-phonon scattering. Four-phonon collisions make 33% of the scattering of those that carry the heat.", "Half of the heat is carried by phonons below 71 cm⁻¹, and nine tenths below 372, in a spectrum that reaches 561. Half is carried by free paths of over 7.7 nm, in modes that hold 0.38% of the heat capacity. Half is carried by phonons that are faster than 4.1 km/s, and half by those that live longer than 1.4 ps. These medians follow whichever modes still carry the heat, so more scattering can raise them.", "By frequency, in steps of 50 cm⁻¹ from zero, the shares of the heat are 26, 33, 4, 9, 6, 6, 6, 2, 3 and 3%, with 2% above 500. By branch, counted from the lowest at each wavevector, the first 6 carry 10, 37, 14, 1, 1 and 3%, and the other 30 together 33%.", "These are the 8 modes with the largest shares of the heat on this mesh of 810 wavevectors, each with its number of equivalent wavevectors, its frequency, speed and lifetime, and their joint share: branch 2 at q = (0, 1/5, 0), ×2, 30 cm⁻¹, 4.5 km/s, 51 ps, 9.3%; branch 3 at q = (0, 0, 1/9), ×2, 53 cm⁻¹, 7.7 km/s, 8.8 ps, 4.4%; branch 1 at q = (1/9, 0, −1/9), ×2, 36 cm⁻¹, 4.4 km/s, 19 ps, 3.3%; branch 2 at q = (1/9, 0, −1/9), ×2, 36 cm⁻¹, 4.4 km/s, 19 ps, 3.3%; branch 2 at q = (0, 1/5, 1/9), ×4, 43 cm⁻¹, 4.4 km/s, 10 ps, 3.0%; branch 2 at q = (1/9, 1/5, 0), ×4, 43 cm⁻¹, 4.4 km/s, 8.7 ps, 2.5%; branch 3 at q = (1/9, 0, 0), ×2, 52 cm⁻¹, 7.5 km/s, 5.1 ps, 2.5%; branch 2 at q = (1/9, 1/5, 1/9), ×4, 58 cm⁻¹, 4.3 km/s, 9.4 ps, 2.1%. The modes nearest Γ also stand for the longer waves that the mesh misses, so their shares, and those of the lowest frequencies, depend on the mesh. The four-phonon rates are sampled at random, so the lifetime and share of a mode that is scattered mostly that way can be far off.", "It would be 39% higher without four-phonon scattering, the same with one isotope of each element, and the same by relaxation times. Tunnelling between modes gives 37% of it, or 0.80 W/(m K), which is left out of the shares of the heat above. Our own correction for the longest sound waves, which phono3py's mesh samples poorly, gives 10% of the conductivity. In grains of 100 nm, whose walls scatter every phonon, it is 1.87 W/(m K), or 87% as much. That includes 0.80 W/(m K) of tunnelling, which was calculated again with the walls' scattering added to the modes' widths. Of the heat in those grains, tunnelling aside, half is carried below 107 cm⁻¹ and nine tenths below 414, and the lowest three branches carry 51%. With tunnelling, the conductivity within such a grain is 1.91 W/(m K) along a, 1.79 along b and 1.89 along c. Tunnelling isn't calculated again for the mean values without four-phonon scattering and with one isotope of each element, but is held at 0.80 W/(m K).", "By the fitted force constants, the lowest optical mode at Γ is 109 cm⁻¹, with 71% of its kinetic energy on Co, 17% on O (14% on O2) and 13% on Ca; and the lowest mode of the waves that double the cell, at the zone-boundary point q = (1, 0, 0) ≡ (0, 1, 0), is 89 cm⁻¹, with 79% of its kinetic energy on Co and 16% on Ca. A mode can be low because its atoms are heavy, so these shares needn't show which atom is held most loosely.", "At 600 K its phonons are strongly damped. Heat then also shifts their frequencies, which is left out, and can change the value by a third or more. This cell is nearly made up of copies of a smaller one, whose branches it folds together, so tunnelling's share isn't settled. In our test, on structures that a learned potential relaxed and with its forces, practically pure MgO, Si and AlN in cells of 16 to 64 atoms got 11 to 25% less conductivity than in their own cells, and up to 22% of it counted as tunnelling, against under 1%.", "A separate calculation of its harmonic spectrum, by frozen waves, found no imaginary mode at its own wavevectors.", "The remaining notes are on the crystal's structure and ground state.", "The magnetic order is undecided, since the lowest states are too close to rank with confidence.", "The gap depends on the order: in r²SCAN+U and on the same k-points, another state, with opposed spins and no net moment, has a gap that is 0.14 eV wider."]}, "run_times": {"this_property": ["Drawing of randomly displaced supercells: 2 s on 4 vCPUs (AMD EPYC).", "r²SCAN+U single point, 116 runs (spin-polarised): from 16 s (36 atoms, 9 k-points) to 76 s (36 atoms, 12 k-points) on 16 vCPUs, summing to 64 min.", "r²SCAN+U single point, 6 runs (36 atoms, spin-polarised): from 20 s to 2.3 min (both of those: 6 k-points) on 4 vCPUs (AMD EPYC), summing to 5.2 min.", "PBEsol+U single point, 4 runs (12 atoms, spin-polarised): from 10 s to 17 s (both of those: 4×4×4 k-mesh) on 4 vCPUs (AMD EPYC), summing to 51 s.", "PBEsol+U search for the lowest filling of the orbitals, 2 runs (12 atoms, 3×3×3 k-mesh, spin-polarised, light settings): 6 to 51 s each on 4 vCPUs (AMD EPYC).", "PBEsol+U relaxation, 3 runs (12 atoms, spin-polarised): from 10 s (4×4×4 k-mesh, 5 steps) to 23 s (294 k-points, 2 steps) on 16 vCPUs (AMD EPYC), summing to 45 s.", "PBEsol+U single point with band energies, 3 runs (12 atoms, 294 k-points, spin-polarised): from 17 s (bands at 17 k-points) to 29 s (bands at 236 k-points) on 16 vCPUs (AMD EPYC), summing to 70 s.", "PBEsol+U DFPT permittivity and Born charges with their ground state (12 atoms, 120 k-points, further k-points of its own for the field's response, spin-polarised): 2.0 min on 16 vCPUs (AMD EPYC).", "phono3py and FourPhonon, phonon Boltzmann transport with three-phonon scattering and randomly sampled four-phonon processes, after a fit of force constants to given forces (12 atoms, 810 three-phonon q-points): 6.4 min on 16 vCPUs (AMD EPYC).", "Together these used 20 vCPU-hours."]}}